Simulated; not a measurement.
{"formula": "ZnGa2VO6", "space_group": "C2/c", "property": "effective masses", "method": {"name": "r²SCAN+U without spin–orbit coupling or phonons, as the bare bands' conductivity masses, averaged over each edge's carriers at 300 K", "program": "The DFT code and BoltzTraP2 26.3.1"}, "notes": ["A carrier's mass is the harmonic mean over directions.", "The distance to the next band is the least at one k-point, among the states within 0.1 eV of the edge.", "A density-of-states mass is that of one band with both spins which would hold as many carriers.", "The moments are held in their order, which a real crystal may have lost at 300 K. Another order, even of nearly the same energy, can halve or double a heavy mass.", "Values are capped at 50 mₑ. A heavier mass is only rough, and the interpolation's noise can make it far too light.", "These masses can depend strongly on the U, and with the same U two codes differed by a quarter in one of our tests. Real carriers in such a crystal may hop as small polarons, which are left out.", "Coordinates of k are in the reciprocal axes of the conventional cell.", "The remaining notes are on the crystal's structure and ground state.", "r²SCAN+U can choose the wrong magnetic order, or give one to a crystal that really has none.", "A U can give moments to a compound with one d electron that really has none, as it does the metal SrVO₃, and VO₂, whose ions really pair."], "caution": "Some of these results are doubtful; see the notes after them.", "values": {"electron_mass_mₑ": 4.5, "electron_masses_by_direction_mₑ": {"at 11° from [101]": 3.0, "at 22° from [10−1]": 3.3, "along b": 33}, "electron_density_of_states_mass_mₑ": 4.5, "effective_density_of_conduction_states_at_300_K_per_cm3": 2.4e+20, "conduction_bottom_at": "near k = (0, 0.42, 0)", "distance_to_the_next_conduction_band_of_its_spin_eV": 0.09, "distance_to_the_conduction_bottom_of_the_other_spin_eV": 0.76, "hole_mass_mₑ": 5.8, "hole_masses_by_direction_mₑ": {"along c": 2.1, "along b": 38, "normal to the bc plane": "over 50"}, "hole_density_of_states_mass_mₑ": 6.3, "effective_density_of_valence_states_at_300_K_per_cm3": 3.9e+20, "valence_top_at": "near k = (0, 0.42, 0)", "distance_to_the_next_valence_band_of_its_spin_eV": 0.08, "distance_to_the_valence_top_of_the_other_spin_eV": 1.48}, "structure": {"cell": {"a": 10.35, "b": 8.147, "c": 5.802, "beta": 111.09}, "sites": [["Zn", "4e", 0, 0.2039, 0.25], ["Ga", "8f", 0.2201, 0.089, 0.7616], ["V", "4e", 0, 0.5957, 0.25], ["O", "8f", 0.0889, 0.3925, 0.1352], ["O", "8f", 0.1434, 0.0452, 0.4294], ["O", "8f", 0.1455, 0.2975, 0.7471]], "relaxed_in": "r²SCAN+U (U = 1 eV on V)", "starting_structure": "a calculated one from the Alexandria database"}, "ground_state": {"method": "r²SCAN+U", "program": "dft", "energy_above_hull_meV_per_atom": 88, "magnetic_order": "ferromagnetic"}, "notes_on_the_results": {"notes": ["Holes, whose edge lies at a point near k = (0, 0.42, 0): 2.10 mₑ along c, 38.0 along b and 58 normal to the bc plane, with a harmonic mean of 5.78. Their density-of-states mass, that of one band with both spins which would hold as many carriers as all their valleys do, is 6.27 mₑ. At the edge's own wavevector, the next band of its spin lies 0.21 eV lower. Among the states within 0.1 eV of the edge, that vertical distance falls to about 0.08 eV. The other spin's edge lies about 1.48 eV lower.", "The gap of these bands, 1.38 eV, is well under HSE06's, 2.94, but HSE06 can overstate the gaps of such compounds, so either may be the nearer."], "on_the_method": {"known_error": "We have no test on magnets or on bands as narrow as its electrons' and holes', whose masses depend strongly on the functional and the U, and whose real carriers often hop as small polarons."}}, "run_times": {"this_property": ["r²SCAN+U single point with band energies, 6 runs (20 atoms, 240 k-points, spin-polarised): from 12 s (bands at 5 k-points) to 76 s (bands at 320 k-points) on 16 vCPUs (AMD EPYC), summing to 4.4 min.", "BoltzTraP2, band interpolation and Boltzmann transport (20 atoms, 5 bands, 337 irreducible k-points): 5 s on 4 vCPUs (AMD EPYC).", "Together these used 71 vCPU-minutes."]}}